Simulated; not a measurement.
{"formula": "BaCaMgSbP", "space_group": "Cmc2_1", "property": "relaxed structure and formation energy", "method": {"name": "r²SCAN+rVV10", "program": "dft", "known_error": "On compounds with a large volume per atom in our tests, it missed measured formation enthalpies by 0.06 eV per atom and volumes by 1.7% on average. Its competing phases and elements may have used one too. Put on one zero, their energies agreed within 0.13 meV per atom in nine of ten, but about one magnetic run in fifty ended in another state."}, "notes": ["A learned potential took the relaxation's first steps, and DFT finished it. No distortion of lower symmetry was looked for, except any that an order of spins or orbitals brings, so the crystal may be unstable against one.", "The values with spin–orbit coupling rest on a further run, with no atom moved. All the others leave it out.", "The hull is built from a list of measured and predicted phases of these elements, in the same method. Most of those were relaxed by a learned potential and then loosely by DFT, which in a few left the potential's cell as it was.", "Our list of phases has no other structure of this formula, so none was compared.", "Without spin–orbit coupling, a narrow gap in r²SCAN+rVV10 of a compound of Sb, Te, Hg or Tl can be too wide as well as too narrow."], "values": {"formation_energy_eV_per_atom": -1.2, "energy_above_hull_meV_per_atom": 21, "cohesive_energy_eV_per_atom": 3.72, "band_gap_eV": 1.03, "gap_is_direct": false, "least_direct_gap_eV": 1.14, "density_g_per_cm3": 3.92, "volume_Å3_per_atom": 30.05, "magnetic_order": "none", "formation_energy_with_spin_orbit_eV_per_atom": -1.201, "band_gap_with_spin_orbit_eV": 0.95, "least_direct_gap_with_spin_orbit_eV": 1.05, "dimensions_of_bonding": 3, "is_polar": true, "nearest_neighbours_Å": {"Mg–P": 2.61, "Ca–P": 2.85, "Mg–Sb": 2.9, "Ba–P": 3.17}, "neighbours": {"Ba": "3 P (1 at 3.17 and 2 at 3.25 Å) and 2 Sb at 3.51 Å [BaP₃, with angles of 88 and 117°]", "Ca": "1 P at 2.85 Å and 4 Sb (2 at 3.22 and 2 at 3.26 Å)", "Mg": "2 P at 2.61 Å (120° apart) and 2 Sb at 2.90 and 2.94 Å [MgP₂Sb₂ tetrahedron, angles 99 to 120°]", "Sb": "2 Mg at 2.90 and 2.94 Å, 4 Ca (2 at 3.22 and 2 at 3.26 Å) and 2 Ba at 3.51 Å", "P": "2 Mg at 2.61 Å, 1 Ca at 2.85 Å and 3 Ba (1 at 3.17 and 2 at 3.25 Å)"}, "shortest_distances_of_other_pairs_Å": {"Ca–Mg": 3.4, "Ba–Mg": 3.63}, "lowest_mixture_of_other_formulas": [{"formula": "BaCaMgP2", "space_group": "Cmc2_1", "share_of_atoms": 0.5, "formation_energy_eV_per_atom": -1.277, "structure_is_from": "OQMD"}, {"formula": "BaCaMgSb2", "space_group": "Cmc2_1", "share_of_atoms": 0.5, "formation_energy_eV_per_atom": -1.165, "structure_is_by_analogy": true}], "energy_above_that_mixture_meV_per_atom": 21}, "structure": {"cell": {"a": 4.514, "b": 17.364, "c": 7.668}, "sites": [["Ba", "4a", 0, 0.2166, 0], ["Ca", "4a", 0, 0.0333, 0.3654], ["Mg", "4a", 0, 0.4073, 0.1951], ["Sb", "4a", 0, 0.4344, 0.5741], ["P", "4a", 0, 0.1574, 0.6087]], "relaxed_in": "r²SCAN+rVV10", "before_relaxation": {"source": "a calculated one from the Open Quantum Materials Database", "space_group": "Cmc2_1", "cell": {"a": 4.519, "b": 17.571, "c": 7.734}, "sites": [["Ba", "4a", 0, 0.2143, 0], ["Ca", "4a", 0, 0.0349, 0.3656], ["Mg", "4a", 0, 0.4056, 0.1919], ["Sb", "4a", 0, 0.4365, 0.5707], ["P", "4a", 0, 0.1596, 0.6048]]}}, "notes_on_the_results": {"notes": ["Through its 3 P, Ba shares corners with 6 Ba (Ba–P–Ba 88 to 91°). That count leaves out Ca, Mg and Sb.", "The formation energy is relative to bcc Ba, fcc Ca, hcp Mg, rhombohedral Sb and black P (measured enthalpies usually start from red P or else from white P, which lies higher).", "No moments survive from a start with parallel spins.", "The band gap is indirect, from Γ to the zone-boundary point k = (0, 1, 0). The least direct gap lies at the zone-boundary point k = (0, 1, 0). Here k is in the reciprocal axes of the conventional cell."]}, "run_times": {"relaxation_and_ground_state": ["The learned potential PET-MAD, first guess at the structure, which DFT may not use (10 atoms): 14 s on 4 vCPUs (AMD EPYC).", "r²SCAN+rVV10 single point, 3 runs (10 atoms): from 12 s (24 k-points) to 24 s (36 k-points, spin-polarised) on 4 vCPUs (AMD EPYC), summing to 59 s.", "r²SCAN+rVV10 relaxation (10 atoms, 36 k-points, 5 steps): 24 s on 4 vCPUs (AMD EPYC).", "r²SCAN+rVV10 single point with band energies (10 atoms, 36 k-points, bands at 62 k-points): 12 s on 16 vCPUs (AMD EPYC).", "r²SCAN+rVV10 single point with band energies (10 atoms, 36 k-points, bands at 17 k-points): 16 s on 4 vCPUs (AMD EPYC).", "r²SCAN+rVV10+SOC single point with band energies (10 atoms, 24 k-points, bands at 11 k-points): 15 s on 16 vCPUs (AMD EPYC).", "Together these used 15 vCPU-minutes."]}}